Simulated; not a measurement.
{"formula": "TaCoRhPd", "space_group": "Pmmm", "property": "Bader charges", "method": {"name": "r²SCAN, with Bader's analysis of the density", "program": "our DFT code", "known_error": "In our tests on over 100 crystals, our DFT code's and VASP's mean charges of an element differed by 0.01 e in the median, and by about 0.3 e at most, in perchlorates, where our DFT code's match a calculation with all the electrons."}, "notes": ["A Bader charge is not an oxidation state: in a salt it's usually smaller, and in an alloy it also counts how the atoms share the space.", "Our own script averages the atoms' charges, and gives any maximum of the density on a bond between two like atoms of a non-metal or metalloid to those atoms.", "Electrons between the atoms, as in an electride, count as an atom's unless the density has a maximum there.", "The values leave out spin–orbit coupling.", "The remaining notes are on the crystal's structure and ground state.", "r²SCAN puts the magnetic metals Cr, Fe and Co too low in energy beside many of their compounds, so one that has been made can seem unstable, most of all where that element is among its competing phases.", "r²SCAN can give a metal moments that are too large, or that the real one lacks, and can choose the wrong order."], "values": {"mean_charges_e": {"Ta": 1.48, "Co": -0.04, "Rh": -0.74, "Pd": -0.7}, "mean_basin_volumes_Å3": {"Ta": 12.7, "Co": 11.7, "Rh": 16.0, "Pd": 15.7}}, "structure": {"cell": {"a": 3.743, "b": 3.822, "c": 3.918}, "sites": [["Ta", "1a", 0, 0, 0], ["Co", "1d", 0.5, 0, 0.5], ["Rh", "1f", 0.5, 0.5, 0], ["Pd", "1g", 0, 0.5, 0.5]], "relaxed_in": "r²SCAN", "starting_structure": "a calculated one from the Alexandria database"}, "ground_state": {"method": "r²SCAN", "program": "our DFT code", "energy_above_hull_meV_per_atom": 50, "magnetic_order": "antiferromagnetic"}, "run_times": {"this_property": ["Our DFT code, r²SCAN single point with Bader charges (8 atoms, 1,872 k-points, spin-polarised): 35 s on 16 vCPUs (AMD EPYC)."]}}